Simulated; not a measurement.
{"material": "amorphous As₄₀Te₃₉Se₂₁", "family": "infrared chalcogenide glasses", "design": {"base": "As", "second": "Te", "second_percent": 39, "third": "Se", "third_percent": 21, "fourth": null, "fourth_percent": 0}, "nominal_atomic_percent": {"As": 40.0, "Se": 21.0, "Te": 39.0}, "method": "One cell of this glass, which learned potentials quenched from the melt and DFT then relaxed. One cell's values scatter about the glass's. The melts were cooled under a load, which was chosen to bring six trial glasses near their measured densities. So fast a quench leaves more disorder than a real glass has, and the composition may really crystallise or unmix. VASP then calculated the cells in r²SCAN+rVV10 at one k-point, without spin. A cell counts as relaxed if no force is over 0.15 eV/Å. A learned potential proposes how the ions follow a strain or a field, and directions in which it slides are pinned. That can leave one cell's modulus a fifth too high. The moduli are Voigt's averages, an upper bound. Neighbours are counted within 0.4 Å of the sum of their covalent radii but not across four-membered rings, and their means are over the atoms. The mean bond length averages each kind of bond's median. The formation energy is from the elements' crystals and molecules, whose runs had their own cutoff and k-meshes, with no correction. The electrons' responses are plain r²SCAN's. The spectrum is of independent electrons on a finer mesh, with the empty bands raised by HSE06's shift. Tauc's line is fitted where α is 100,000 to 400,000 per cm. The index is at 1550 nm, from that spectrum alone. The index leaves out the defects' absorption, below the Tauc gap or under 0.25 eV in r²SCAN. A nearly gapless cell's index can be a fifth from the others'.", "check_against_measurements": {"summary": "Against measurements on chalcogenide films and glasses, this method's mean error, and its root-mean-square error in a change, were: density 3% low and 4% (32 cases, and 1 with no value); Young's modulus 14% low and 20% (32 cases); index 7% high and 11% (18 cases); dielectric constant κ 4% high and 24% (8 cases, and 2 with no value); Tauc gap 22% low and 29% (27 cases). Over amorphous materials of all sorts, they were 1% high and 2% for 50 bond lengths, and 1% high and 13% for 53 coordination numbers. Between like materials the Tauc gap did no better than predicting no change. There were too few cases to judge dielectric constant κ. No formation energy or thermal conductivity was compared.", "properties": {"density": {"bar": "met", "least_change_taken_as_resolved": "10%"}, "Young's modulus": {"bar": "missed, with an error in a change of 20%, against a bar of 13% and 44% for predicting no change", "least_change_taken_as_resolved": "22%"}, "refractive index": {"bar": "missed, with an error in a change of 11%, against a bar of 3.5% and 22% for predicting no change", "least_change_taken_as_resolved": "13%"}, "mean bond length": {"bar": "missed, with an error in a change of 2.7% among films, against a bar of 2% and 22% for predicting no change", "least_change_taken_as_resolved": "4%"}, "mean coordination number": {"bar": "missed, with an error in a change of 13% (15% among films), against a bar of 10% and 69% for predicting no change", "least_change_taken_as_resolved": "17%"}}, "failed": {"Tauc gap, between like materials": "an error in a change of 29%, against a bar of 9% and 24% for predicting no change"}}, "atoms_in_the_cell": {"As": 40, "Se": 21, "Te": 39}, "density_g_per_cm3": 5.122, "youngs_modulus_gpa": 18.122, "mean_coordination": 2.44, "mean_bond_length_angstrom": 2.58, "formation_energy_ev_per_atom": 0.07, "bulk_modulus_gpa": 16.531, "shear_modulus_gpa": 6.879, "failures": [], "structure_from_the_learned_potential": {"cubic_cell_side_angstrom": 14.514, "positions_angstrom": {"As": [[0.929, 4.475, 4.154], [6.91, 2.818, 8.77], [7.436, 8.473, 7.077], [8.571, 0.222, 14.24], [1.651, 12.038, 8.433], [13.666, 2.622, 0.202], [8.934, 0.688, 5.557], [13.191, 10.788, 8.327], [6.994, 13.593, 2.944], [13.965, 8.692, 9.445], [9.333, 8.372, 10.468], [10.991, 5.737, 3.894], [2.71, 9.789, 13.028], [1.391, 10.471, 5.381], [2.001, 2.262, 3.604], [14.51, 13.415, 3.701], [8.565, 3.825, 2.419], [9.961, 10.782, 10.132], [0.089, 4.687, 7.854], [0.71, 13.43, 10.235], [2.396, 12.689, 1.012], [8.967, 0.153, 7.98], [3.022, 10.292, 0.96], [12.759, 8.595, 3.549], [13.778, 11.623, 5.981], [5.219, 1.941, 1.734], [1.2, 1.066, 9.053], [14.325, 1.269, 3.034], [6.801, 6.492, 11.134], [13.999, 0.729, 13.102], [9.863, 2.263, 13.638], [13.865, 3.598, 11.152], [7.796, 7.392, 4.855], [12.994, 9.675, 11.542], [4.086, 2.892, 6.254], [5.915, 6.703, 7.886], [10.581, 13.291, 14.282], [10.15, 10.508, 1.879], [3.672, 0.931, 9.498], [6.806, 3.072, 11.994]], "Se": [[5.296, 7.908, 9.928], [12.818, 4.301, 13.209], [7.828, 11.268, 9.159], [2.828, 2.347, 1.358], [1.132, 2.26, 12.17], [12.025, 10.597, 4.756], [8.309, 0.953, 2.327], [1.473, 0.36, 6.742], [8.07, 3.891, 13.986], [12.292, 3.949, 7.98], [9.423, 11.139, 14.166], [12.1, 9.217, 1.309], [7.951, 13.069, 5.103], [10.145, 7.562, 5.242], [9.378, 2.416, 8.647], [7.71, 5.529, 9.042], [9.518, 3.99, 4.67], [10.856, 10.441, 7.881], [5.192, 4.821, 11.788], [6.58, 0.316, 8.52], [5.016, 0.395, 3.588]], "Te": [[4.768, 9.058, 4.189], [12.039, 1.03, 11.364], [14.28, 12.391, 1.303], [5.88, 6.689, 0.735], [10.149, 7.406, 12.756], [1.944, 9.585, 9.457], [11.003, 12.946, 2.379], [4.674, 1.803, 12.763], [11.099, 7.426, 8.818], [11.326, 2.119, 1.344], [0.853, 8.863, 3.366], [2.091, 7.197, 13.212], [12.949, 7.423, 12.823], [4.14, 0.218, 6.976], [14.232, 6.951, 6.507], [5.401, 13.767, 13.828], [5.935, 4.249, 2.934], [8.949, 14.068, 11.528], [6.639, 3.447, 6.169], [6.135, 8.791, 13.454], [3.796, 3.686, 8.717], [2.451, 12.589, 4.196], [6.852, 12.235, 11.402], [2.407, 7.338, 6.874], [7.368, 9.511, 3.338], [9.602, 6.202, 1.707], [12.645, 13.168, 9.812], [12.993, 2.193, 5.168], [3.224, 5.687, 4.673], [5.343, 10.019, 6.716], [2.806, 13.162, 12.916], [0.76, 5.677, 10.216], [11.223, 4.974, 10.106], [0.306, 10.972, 12.868], [2.976, 6.425, 1.206], [0.042, 5.595, 2.003], [4.005, 12.508, 9.488], [11.516, 14.491, 5.872], [5.556, 10.926, 0.649]]}}, "structure_relaxed_by_dft": {"cubic_cell_side_angstrom": 14.616, "positions_angstrom": {"As": [[0.894, 4.35, 4.206], [6.817, 2.854, 8.887], [7.365, 8.571, 7.03], [8.691, 0.302, 14.345], [1.56, 12.127, 8.415], [13.931, 2.57, 0.128], [8.926, 0.569, 5.73], [13.299, 10.888, 8.312], [7.014, 13.649, 3.016], [14.124, 8.772, 9.425], [9.284, 8.446, 10.64], [11.106, 5.757, 4.193], [2.822, 9.857, 12.958], [1.33, 10.601, 5.488], [1.993, 2.113, 3.705], [14.56, 13.395, 3.571], [8.735, 3.802, 2.526], [10.036, 10.813, 10.152], [14.451, 4.765, 7.984], [0.68, 13.614, 10.244], [2.579, 12.668, 0.973], [8.846, 0.093, 8.168], [3.132, 10.234, 0.794], [12.869, 8.566, 3.517], [13.782, 11.756, 5.913], [5.321, 1.832, 1.868], [0.739, 1.112, 8.877], [14.349, 1.229, 3.116], [6.736, 6.654, 11.111], [14.314, 0.764, 12.994], [10.06, 2.301, 13.643], [13.845, 3.667, 11.242], [7.829, 7.483, 4.823], [13.145, 9.748, 11.527], [3.998, 3.206, 6.265], [5.934, 6.709, 7.804], [10.68, 13.452, 14.483], [10.337, 10.868, 2.262], [3.093, 1.518, 9.543], [7.056, 3.216, 12.177]], "Se": [[5.139, 7.873, 9.819], [13.019, 4.351, 13.41], [7.949, 11.441, 9.166], [2.906, 2.211, 1.491], [1.243, 2.43, 12.071], [12.076, 10.434, 4.89], [8.343, 0.887, 2.364], [1.371, 0.139, 6.725], [8.414, 4.075, 14.076], [12.108, 4.076, 8.058], [9.316, 11.443, 0.135], [12.053, 9.378, 1.365], [8.097, 13.024, 5.11], [10.136, 7.584, 5.467], [9.212, 2.436, 8.707], [7.706, 5.596, 9.066], [9.674, 3.904, 4.774], [10.977, 10.344, 7.939], [5.338, 4.862, 11.987], [6.515, 0.323, 8.842], [5.151, 0.416, 3.827]], "Te": [[4.848, 8.848, 3.903], [12.28, 1.068, 11.348], [14.558, 12.506, 1.099], [6.145, 6.696, 0.66], [10.103, 8.06, 13.121], [2.002, 9.689, 9.455], [11.362, 13.301, 2.478], [4.954, 1.868, 12.927], [11.207, 7.467, 9.181], [11.567, 2.014, 1.195], [0.832, 8.984, 3.45], [2.433, 7.22, 13.088], [12.811, 7.546, 12.866], [3.94, 0.203, 7.284], [14.295, 6.903, 6.432], [5.639, 13.909, 13.935], [6.048, 4.236, 2.906], [9.194, 13.937, 11.747], [6.611, 3.495, 6.282], [6.429, 8.76, 13.471], [3.455, 4.015, 8.681], [2.445, 12.685, 4.256], [6.955, 12.263, 11.471], [2.35, 7.345, 6.864], [7.427, 9.576, 3.243], [9.891, 6.11, 1.876], [12.742, 13.16, 9.88], [13.149, 2.127, 5.333], [3.291, 5.481, 4.846], [5.159, 9.873, 6.465], [3.017, 13.403, 13.063], [0.447, 5.899, 10.293], [11.211, 4.914, 10.309], [0.426, 11.053, 12.737], [3.232, 6.268, 0.906], [0.183, 5.514, 2.046], [3.991, 12.645, 9.201], [11.52, 0.052, 6.213], [5.661, 10.938, 0.512]]}}, "run_times": ["melt and quench on a learned NEP in LAMMPS, and an anneal on PET-MAD-S 1.6, 6 runs (100 atoms): 1,107 to 1,363 s each on 4 vCPUs (AMD EPYC).", "r²SCAN+rVV10 relaxation in VASP, 6 runs (100 atoms): 658 to 3,613 s each on 16 vCPUs (AMD EPYC, Intel Xeon).", "r²SCAN response to a field in VASP, with no result, 2 runs: 78 to 115 s each on 16 vCPUs (AMD EPYC, Intel Xeon).", "r²SCAN+rVV10 elastic constants in VASP, 6 runs (100 atoms): 917 to 1,570 s each on 16 vCPUs (AMD EPYC).", "HSE06 levels in VASP, 4 runs (100 atoms): 219 to 380 s each on 16 vCPUs (AMD EPYC).", "r²SCAN optical spectrum in VASP, 4 runs (100 atoms): 401 to 1,060 s each on 16 vCPUs (AMD EPYC, Intel Xeon).", "r²SCAN response to a field in VASP, 2 runs (100 atoms): 4,396 to 6,407 s each on 16 vCPUs (AMD EPYC).", "r²SCAN+rVV10 force constants in VASP, 2 runs (100 atoms): 846 to 1,092 s each on 16 vCPUs (AMD EPYC)."]}